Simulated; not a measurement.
{"formula": "Cs5Pb2S4", "space_group": "C2/m", "property": "optical response and colour of a metal", "method": {"name": "r²SCAN+rVV10", "program": "dft", "known_error": "In our tests on 21 metals, its reflectance near 633 nm missed the measured one by 4 percentage points in the median, but by 19 to 28 in copper, TiN and AuAl₂, and in an earlier test by 38 in VN."}, "notes": ["The spectrum is that of independent particles, without local fields or spin–orbit coupling. The free electrons' damping isn't calculated, but taken as 0.1 eV. The transitions between bands are smeared by 0.1 eV, and their lifetimes, which would smooth peaks and dips, are left out.", "A reflectance is a flat surface's at normal incidence, and the colour is that of its mirror reflection in daylight. They and ε are means over polarisations. The film is free-standing and has that mean ε, and the sunlight is AM1.5G. The sphere is far smaller than the wavelength, and a value for a range is a mean over photon energy.", "The lowest plasmon is taken as the first energy at which ε₁ rises through zero with an ε₂ under 2, or under 5 if that zero is sharp. The strongest peak of energy loss can lie far higher."], "caution": "Some of these results are doubtful; see the notes after them.", "values": {"unscreened_plasma_energy_of_free_electrons_eV": 1.44, "least_unscreened_plasma_energy_over_polarisations_eV": 0.08, "polarisation_of_plasmon_and_onset": "in the direction in which the crystal conducts best", "lowest_plasmon_eV": 1.05, "interband_onset_eV": 2.27, "width_of_clear_window_above_plasmon_eV": 1.23, "reflectance_percent": {"450 nm": 18, "550 nm": 18, "633 nm": 19, "650 nm": 19}, "permittivity_at_633_nm": {"ε1": 4.4, "ε2": 2.2}, "interband_ε2": {"0.5 eV": 0.0, "0.75 eV": 0.02, "1 eV": 0.17, "1.25 eV": 0.43, "1.5 eV": 1.9, "2 eV": 1.9, "3 eV": 2.0, "5 eV": 4.8}, "colour_CIELAB": {"L*": 49, "a*": 1, "b*": 0, "C*": 1}, "sunlight_absorbed_by_an_opaque_piece_percent": 79, "daylight_through_a_10_nm_film_percent": 80, "width_of_hyperbolic_range_eV": 0.66, "absorption_of_a_small_sphere_in_water_um2_per_um3": {"400 to 700 nm": 6.5, "700 to 1350 nm": 2.6}, "mean_interband_ε2_from_800_to_2500_nm": 0.42}, "structure": {"cell": {"a": 18.253, "b": 5.023, "c": 10.14, "beta": 114.02}, "sites": [["Cs", "2a", 0, 0, 0], ["Cs", "4i", 0.2275, 0, 0.1158], ["Cs", "4i", 0.3737, 0, 0.5918], ["Pb", "4i", 0.0652, 0, 0.6884], ["S", "4i", 0.1987, 0, 0.6529], ["S", "4i", 0.4192, 0, 0.1573]], "relaxed_in": "r²SCAN+rVV10", "starting_structure": "a calculated one from the Alexandria database"}, "ground_state": {"method": "r²SCAN+rVV10", "program": "dft", "energy_above_hull_meV_per_atom": 77, "magnetic_order": "none"}, "notes_on_the_results": {"notes": ["The free electrons' plasma energy is 1.44 eV (2.5 along b, 0.1 at 50° from c and 0.1 at 26° from a). The plasmon is given for light polarised in the direction in which the crystal conducts best. With the transitions between bands, the lowest plasmon lies at 1.05 eV, where that polarisation's ε₁ rises through zero and ε₂, with the free electrons' part, is 0.93.", "Up to 8 eV, the mean ε₂ of the transitions between bands has local peaks of 3.0 at 1.8 eV and 6.2 at 4.6 eV. For light polarised in the direction in which the crystal conducts best, the ε₂ of the transitions between bands first reaches 1 at 2.27 eV. It stays under 1 from the plasmon up to 2.27 eV, which is a clear window of 1.23 eV.", "At 633 nm, by axis, ε is 2.8 + 5.5i at 34° from c, 4.3 + 0.59i along b and 6.0 + 0.39i at 10° from a. Depending on the polarisation, the reflectance runs from 12 to 26%, a contrast of 13 points by the unrounded values.", "Between 0.5 and 5 eV, a small sphere of it in water absorbs with its most prominent peak at 0.82 eV, where its cross-section for each volume is 24 μm² per μm³ and ε is −3.5 + 1.2i for the polarisation that absorbs most. By 5 eV that cross-section has risen further, to 53. The sphere's plasmon needs ε₁ near −3.5 and a small ε₂.", "From 0.3 eV, the lowest energy that is looked at, to 0.96 eV the crystal is hyperbolic: ε₁ is negative for one polarisation and positive for another, and in both larger in size than ε₂. The loss matters least at 0.61 eV, where ε is −11 + 2.7i along b and 5.3 + 0.00i at 7° from a. Its upper end is set by the negative ε₁, and just beyond it ε is −0.89 + 1.0i along b.", "Its free electrons move almost only along one direction. Such a metal often opens a gap by a Peierls distortion, which needs a larger cell or less symmetry than the relaxation allows.", "The remaining notes are on the crystal's structure and ground state.", "The crystal's relaxation moved far from the starting structure."]}, "run_times": {"this_property": ["r²SCAN+rVV10 single point with independent-particle optics (11 atoms, 144 k-points, 72-point k-mesh for the optics, 161 bands, k·p interpolation between the k-points): 18 s on 16 vCPUs (AMD EPYC)."]}}